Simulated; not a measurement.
{"material": "amorphous C₅₂H₄₈ at 1.579 g/cm³", "family": "covalent amorphous films", "design": {"base": "C", "second": "H", "second_percent": 48, "third": null, "third_percent": 0, "fourth": null, "fourth_percent": 0, "packing": 69}, "nominal_atomic_percent": {"C": 52.0, "H": 48.0}, "method": "One cell of this glass, which learned potentials quenched from the melt and DFT then relaxed. One cell's values scatter about the glass's. Springs hindered gas molecules from forming while it was hot, and where there is Si they also hinder any O from bonding to C or H. The density is an input. So fast a quench leaves far more dangling bonds than a real film has, and the composition may really crystallise or unmix. VASP then calculated the cells in r²SCAN+rVV10 at one k-point, without spin. A cell counts as relaxed if no force is over 0.15 eV/Å. A learned potential proposes how the ions follow a strain or a field, and directions in which it slides are pinned. That can leave one cell's modulus a fifth too high. The moduli are Voigt's averages, an upper bound. Neighbours are counted within 0.4 Å of the sum of their covalent radii but not across four-membered rings, and their means are over the atoms other than hydrogen. The mean bond length averages each kind of bond's median, and leaves out bonds to hydrogen. The formation energy is from the elements' crystals and molecules, whose runs had their own cutoff and k-meshes, with no correction. The electrons' responses are plain r²SCAN's. The spectrum is of independent electrons on a finer mesh, with the empty bands raised by HSE06's shift. The index is at 633 nm, from ε∞ in a finite field, with that spectrum's dispersion. A defect's absorption can pull a cell's index below √ε∞.", "check_against_measurements": {"summary": "Against measurements on deposited films, at their measured densities, this method's mean error, and its root-mean-square error in a change, were: Young's modulus 15% high and 31% (9 cases, and 4 with no value); index 31% high and 76% (10 cases, and 7 with no value); dielectric constant κ 4% low and 23% (13 cases, and 1 with no value). Over amorphous materials of all sorts, they were 1% high and 2% for 50 bond lengths, and 1% high and 13% for 53 coordination numbers. The index did no better than predicting no change. No formation energy or thermal conductivity was compared.", "properties": {"Young's modulus": {"bar": "missed, with an error in a change of 31%, against a bar of 22% and 143% for predicting no change", "least_change_taken_as_resolved": "37%"}, "dielectric constant κ": {"bar": "missed, with an error in a change of 23%, against a bar of 15% and 40% for predicting no change", "least_change_taken_as_resolved": "27%"}, "mean bond length": {"bar": "missed, with an error in a change of 2.7% among films, against a bar of 2% and 22% for predicting no change", "least_change_taken_as_resolved": "4%"}, "mean coordination number": {"bar": "missed, with an error in a change of 13% (15% among films), against a bar of 10% and 69% for predicting no change", "least_change_taken_as_resolved": "17%"}}, "failed": {"refractive index": "an error in a change of 76%, against a bar of 3.5% and 18% for predicting no change"}}, "atoms_in_the_cell": {"C": 78, "H": 72}, "density_g_per_cm3": 1.579, "youngs_modulus_gpa": 60.18, "mean_coordination": 3.436, "mean_bond_length_angstrom": 1.491, "formation_energy_ev_per_atom": 0.084, "pressure_gpa": 3.465, "bulk_modulus_gpa": 53.403, "shear_modulus_gpa": 22.931, "hse06_gap_between_levels_at_gamma_ev": 0.978, "failures": ["It gave no response to a field. Its ε∞ was very uneven or far too large, as a level in the gap can make it, and is left out."], "structure_from_the_learned_potential": {"cubic_cell_side_angstrom": 10.201, "positions_angstrom": {"C": [[1.322, 2.74, 6.536], [7.084, 0.069, 1.837], [1.031, 0.204, 1.993], [4.836, 4.562, 4.492], [5.998, 3.075, 8.617], [3.804, 0.377, 6.242], [7.182, 7.802, 2.55], [9.789, 6.366, 9.285], [5.972, 1.065, 1.98], [0.622, 0.222, 4.46], [1.571, 5.609, 8.127], [8.032, 9.037, 7.268], [0.248, 5.791, 8.117], [10.187, 1.181, 5.27], [4.688, 7.839, 9.675], [6.497, 7.254, 8.12], [3.127, 6.482, 3.859], [5.973, 9.607, 8.431], [7.844, 0.553, 0.565], [7.429, 4.914, 4.67], [4.256, 7.516, 4.029], [2.22, 6.702, 2.691], [3.937, 1.481, 5.511], [6.063, 5.556, 2.724], [2.289, 5.858, 9.321], [6.985, 1.634, 0.049], [7.358, 4.146, 6.904], [0.592, 2.563, 5.4], [8.506, 4.522, 0.934], [6.156, 4.996, 3.977], [8.365, 1.703, 6.964], [0.209, 5.91, 0.438], [5.119, 3.553, 9.509], [8.192, 6.754, 6.338], [8.518, 3.235, 6.906], [9.508, 6.601, 1.385], [7.461, 9.966, 8.308], [1.58, 0.589, 3.371], [0.592, 3.907, 1.96], [2.123, 10.018, 1.001], [7.634, 7.695, 7.243], [3.056, 0.978, 0.757], [10.021, 4.409, 0.715], [3.842, 5.116, 3.49], [6.95, 2.055, 8.967], [3.624, 9.223, 5.766], [8.91, 9.534, 6.288], [9.267, 7.144, 5.515], [4.077, 6.161, 1.274], [9.95, 3.389, 3.134], [2.96, 8.236, 6.672], [4.686, 5.522, 2.349], [2.623, 6.401, 1.437], [0.314, 3.658, 4.484], [1.722, 6.124, 0.33], [7.631, 1.215, 7.992], [4.088, 8.881, 4.561], [1.516, 9.447, 9.964], [9.924, 6.167, 4.64], [6.634, 8.806, 1.501], [0.903, 10.102, 8.981], [0.248, 4.953, 5.057], [0.73, 1.363, 8.755], [7.996, 9.612, 9.757], [1.635, 1.708, 7.543], [0.334, 9.074, 4.58], [5.148, 3.17, 0.742], [8.339, 5.872, 1.587], [7.879, 0.222, 3.124], [4.9, 6.668, 0.319], [5.981, 1.984, 1.002], [7.171, 6.36, 2.183], [7.378, 5.435, 6.142], [6.033, 3.602, 7.224], [7.104, 8.472, 0.06], [9.576, 8.569, 5.459], [9.16, 0.765, 6.144], [6.03, 8.284, 9.149]], "H": [[8.143, 5.503, 4.094], [7.311, 10.067, 3.984], [1.175, 4.737, 2.345], [4.027, 7.654, 8.829], [1.323, 3.15, 1.667], [1.966, 7.973, 6.304], [8.994, 3.9, 3.092], [9.736, 2.327, 3.022], [6.367, 5.823, 6.254], [1.736, 0.771, 6.999], [1.179, 6.9, 2.86], [0.437, 1.018, 1.572], [1.842, 1.645, 3.412], [3.519, 1.267, 1.695], [5.027, 7.035, 4.649], [4.628, 4.91, 5.504], [4.393, 4.291, 9.205], [8.825, 0.959, 0.832], [2.616, 1.936, 7.964], [5.637, 3.992, 1.27], [3.36, 5.844, 9.253], [5.251, 4.346, 7.113], [9.22, 3.511, 7.718], [4.705, 7.634, 3.053], [9.887, 1.563, 8.544], [2.829, 8.641, 7.672], [4.155, 3.135, 1.179], [5.627, 7.062, 7.476], [6.722, 6.287, 8.586], [8.728, 6.146, 9.27], [8.217, 8.073, 2.745], [7.81, 3.891, 4.635], [5.524, 9.517, 7.447], [2.533, 6.373, 4.767], [0.515, 9.495, 8.167], [6.657, 7.963, 3.49], [1.821, 3.686, 6.657], [0.051, 3.796, 10.044], [1.546, 8.366, 9.891], [2.541, 1.851, 0.364], [9.092, 3.509, 6.032], [0.888, 8.388, 3.955], [0.352, 9.558, 2.09], [3.052, 4.401, 3.252], [9.862, 7.46, 9.245], [5.331, 1.072, 2.851], [0.998, 1.962, 9.62], [2.701, 9.219, 1.481], [9.82, 5.604, 7.276], [9.63, 7.652, 1.6], [8.824, 9.898, 3.105], [5.82, 2.757, 6.549], [2.499, 0.021, 3.528], [7.689, 7.56, 0.109], [0.478, 4.917, 6.101], [3.792, 0.483, 7.317], [3.967, 2.438, 6.0], [8.078, 3.69, 1.486], [7.976, 4.521, 10.175], [3.907, 1.476, 4.431], [3.527, 7.304, 6.744], [8.086, 1.276, 3.293], [2.133, 5.325, 7.248], [5.545, 8.768, 1.55], [3.852, 0.728, 0.059], [4.191, 8.634, 0.041], [9.853, 6.378, 3.579], [4.79, 3.473, 4.529], [9.038, 9.317, 9.7], [5.43, 0.153, 9.007], [4.57, 9.659, 3.978], [5.9, 6.255, 0.315]]}}, "structure_relaxed_by_dft": {"cubic_cell_side_angstrom": 10.201, "positions_angstrom": {"C": [[1.284, 2.769, 6.56], [7.087, 0.083, 1.859], [1.033, 0.166, 1.986], [4.774, 4.642, 4.586], [5.995, 3.011, 8.56], [3.841, 0.475, 6.24], [7.179, 7.789, 2.57], [9.883, 6.361, 9.184], [5.951, 1.068, 1.953], [0.659, 0.167, 4.468], [1.772, 5.637, 8.126], [8.03, 9.008, 7.276], [0.522, 6.09, 8.006], [0.026, 1.125, 5.292], [4.701, 7.783, 9.711], [6.529, 7.217, 8.171], [3.1, 6.541, 3.891], [5.973, 9.585, 8.458], [7.86, 0.557, 0.585], [7.381, 4.955, 4.696], [4.247, 7.561, 4.072], [2.208, 6.761, 2.696], [3.862, 1.581, 5.496], [6.001, 5.572, 2.772], [2.366, 5.671, 9.413], [7.014, 1.646, 0.051], [7.414, 4.063, 6.901], [0.593, 2.517, 5.407], [8.46, 4.507, 0.874], [6.095, 5.058, 4.035], [8.395, 1.659, 6.96], [0.195, 5.876, 0.372], [5.084, 3.482, 9.423], [8.181, 6.727, 6.341], [8.525, 3.158, 6.77], [9.462, 6.585, 1.321], [7.468, 9.94, 8.325], [1.589, 0.562, 3.36], [0.527, 3.917, 1.984], [2.133, 10.017, 0.988], [7.629, 7.674, 7.254], [3.04, 1.006, 0.754], [9.981, 4.386, 0.689], [3.773, 5.157, 3.574], [6.986, 2.038, 8.96], [3.673, 9.311, 5.783], [8.921, 9.497, 6.293], [9.227, 7.133, 5.497], [4.067, 6.117, 1.313], [9.87, 3.346, 3.131], [3.023, 8.332, 6.708], [4.625, 5.507, 2.402], [2.606, 6.382, 1.461], [0.18, 3.601, 4.528], [1.73, 6.03, 0.361], [7.659, 1.19, 7.993], [4.125, 8.943, 4.579], [1.54, 9.443, 9.941], [9.908, 6.137, 4.642], [6.642, 8.815, 1.537], [0.907, 10.11, 8.977], [0.084, 4.9, 5.114], [0.727, 1.383, 8.789], [8.003, 9.604, 9.773], [1.646, 1.757, 7.598], [0.354, 9.026, 4.581], [5.15, 3.185, 0.684], [8.282, 5.864, 1.52], [7.838, 0.244, 3.175], [4.919, 6.569, 0.318], [5.992, 2.005, 0.987], [7.096, 6.351, 2.112], [7.388, 5.412, 6.183], [6.064, 3.479, 7.149], [7.105, 8.47, 0.091], [9.573, 8.536, 5.457], [9.196, 0.712, 6.156], [6.038, 8.259, 9.183]], "H": [[8.098, 5.556, 4.121], [7.237, 10.081, 4.015], [1.055, 4.774, 2.393], [4.046, 7.574, 8.859], [1.308, 3.196, 1.714], [2.006, 8.093, 6.381], [8.892, 3.825, 3.064], [9.703, 2.276, 2.992], [6.372, 5.756, 6.375], [1.801, 0.82, 7.063], [1.162, 6.976, 2.842], [0.423, 0.976, 1.569], [1.805, 1.632, 3.397], [3.495, 1.303, 1.697], [4.99, 7.076, 4.726], [4.587, 5.071, 5.577], [4.33, 4.171, 9.07], [8.846, 0.958, 0.845], [2.617, 2.031, 8.028], [5.658, 4.041, 1.143], [3.44, 5.612, 9.439], [5.27, 4.205, 6.997], [9.462, 3.52, 7.264], [4.73, 7.639, 3.104], [9.886, 1.598, 8.568], [2.937, 8.733, 7.718], [4.169, 3.161, 1.16], [5.657, 6.955, 7.548], [6.813, 6.282, 8.671], [8.886, 5.938, 9.021], [8.225, 8.019, 2.788], [7.763, 3.935, 4.596], [5.51, 9.505, 7.475], [2.482, 6.451, 4.789], [0.528, 9.525, 8.138], [6.66, 7.928, 3.521], [1.728, 3.748, 6.664], [0.024, 3.732, 10.048], [1.599, 8.36, 9.843], [2.507, 1.872, 0.363], [8.913, 3.327, 5.721], [0.886, 8.331, 3.947], [0.37, 9.501, 2.088], [2.974, 4.438, 3.361], [9.711, 7.448, 9.223], [5.23, 1.017, 2.761], [0.977, 1.957, 9.678], [2.735, 9.228, 1.465], [0.136, 6.403, 7.058], [9.588, 7.644, 1.517], [8.792, 9.927, 3.195], [5.902, 2.627, 6.469], [2.537, 0.029, 3.497], [7.686, 7.554, 0.144], [0.145, 4.842, 6.195], [3.893, 0.597, 7.316], [3.897, 2.539, 5.989], [8.016, 3.682, 1.435], [7.951, 4.492, 10.099], [3.745, 1.581, 4.419], [3.575, 7.386, 6.739], [8.022, 1.305, 3.355], [2.401, 5.467, 7.257], [5.548, 8.771, 1.594], [3.844, 0.77, 0.056], [4.186, 8.558, 0.088], [9.944, 6.353, 3.577], [4.718, 3.56, 4.698], [9.049, 9.305, 9.713], [5.435, 0.129, 9.052], [4.647, 9.694, 3.99], [5.799, 5.975, 0.114]]}}, "run_times": ["melt and quenches on learned NEPs in LAMMPS, and an anneal on PET-MAD-S 1.6, 6 runs (150 atoms): 10,381 to 11,897 s each on 4 vCPUs (AMD EPYC).", "r²SCAN+rVV10 relaxation in VASP, 4 runs (150 atoms): 727 to 1,839 s each on 16 vCPUs (AMD EPYC).", "r²SCAN response to a field in VASP, with no result, 2 runs: 76 to 4,285 s each on 16 vCPUs (AMD EPYC).", "r²SCAN+rVV10 elastic constants in VASP, 4 runs (150 atoms): 850 to 1,209 s each on 16 vCPUs (AMD EPYC).", "HSE06 levels in VASP, 3 runs (150 atoms): 93 to 821 s each on 16 vCPUs (AMD EPYC).", "r²SCAN optical spectrum in VASP, 3 runs (150 atoms): 377 to 504 s each on 16 vCPUs (AMD EPYC).", "r²SCAN response to a field in VASP (150 atoms): 1,776 s on 16 vCPUs (AMD EPYC).", "r²SCAN+rVV10 force constants in VASP (150 atoms): 692 s on 16 vCPUs (Intel Xeon)."]}